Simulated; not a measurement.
{"formula": "AlAsS4", "space_group": "I222", "property": "electric field gradients and quadrupole couplings", "method": {"name": "r²SCAN+rVV10", "program": "dft", "known_error": "In our tests on 74 crystals, 83 quadrupole couplings of various elements lay typically 10% from the measured ones, and within 25% four times in five, though small ones can be far off."}, "notes": ["The gradients are for atoms at rest. Vzz is the tensor's principal value of largest size. A coupling is the size of eQVzz/h, for the isotope's tabulated quadrupole moment Q (Stone, IAEA, INDC(NDS)-0833, 2021).", "The remaining notes are on the crystal's structure and ground state.", "The gap in r²SCAN+rVV10 is typically 20 to 30% too narrow, by our tests."], "caution": "The crystal's structure or ground state is in some doubt; see the notes after the results.", "values": {"sites": {"Al": {"Vzz_1e21_V_per_m2": -1.1, "asymmetry": 0.42, "isotope": "27Al", "quadrupole_coupling_size_MHz": 3.89, "highest_NQR_line_MHz": 1.13}, "As": {"Vzz_1e21_V_per_m2": -0.44, "asymmetry": 0.03, "Vzz_axis": "along b", "isotope": "75As", "quadrupole_coupling_size_MHz": 3.33, "highest_NQR_line_MHz": 1.66}, "S": {"Vzz_1e21_V_per_m2": 20.7, "asymmetry": 0.48, "isotope": "33S", "quadrupole_coupling_size_MHz": 34.7, "highest_NQR_line_MHz": 18.0}}}, "structure": {"cell": {"a": 5.825, "b": 5.914, "c": 8.911}, "sites": [["Al", "2a", 0, 0, 0], ["As", "2b", 0.5, 0, 0], ["S", "8k", 0.2383, 0.2923, 0.3714]], "relaxed_in": "r²SCAN+rVV10", "starting_structure": "a guess, made by putting other elements into another crystal's structure, and relaxing or resizing it with learned potentials"}, "ground_state": {"method": "r²SCAN+rVV10", "program": "dft", "energy_above_hull_meV_per_atom": 101, "magnetic_order": "none"}, "notes_on_the_results": {"notes": ["By Löwdin's projections, As's p orbital along the axis of Vzz holds 0.91 electrons, and the two across it 0.90 each on average. These counts move charge from anions to cations, so they compare only between sites with like neighbours, and to about 0.03 electron. In our tests an imbalance of under 0.2 electron followed the gradient poorly.", "The remaining notes are on the crystal's structure and ground state.", "Another structure of this formula, one built by analogy with a form of AlPS₄, in space group P-42c, lies 14 meV per atom below the crystal."]}, "run_times": {"this_property": ["r²SCAN+rVV10 single point with electric field gradients (6 atoms, 245 k-points): 13 s on 4 vCPUs (AMD EPYC).", "r²SCAN+rVV10 single point (6 atoms, 245 k-points): 15 s on 4 vCPUs (AMD EPYC).", "Together these used 1.9 vCPU-minutes."]}}